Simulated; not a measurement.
{"formula": "CoThI", "space_group": "P-3m1", "property": "magnetic ground state among collinear orders", "method": {"name": "r²SCAN+rVV10", "program": "dft", "known_error": "On oxides and halides that come out as metals without a U in our tests, it told rightly whether a magnet has a net moment or is an antiferromagnet in 25 of 44, and gave moments to 32 of 38 that have no magnetic order. Its competing phases and elements may have used any of our builds. Put on one zero, their energies agreed within 0.13 meV per atom in nine of ten, but about one magnetic run in fifty ended in another state."}, "notes": ["The moments are spins alone, and a site's is that within a sphere whose radius is about 0.4 of its atom's shortest bond.", "Plain r²SCAN's moments in the antiferromagnetic metals that we tested were about right where the measured ones are large, but 1 to 2 μB too high where those are about 2 μB or less. Plain r²SCAN also gives moments, small or large, to many metals that have no magnetic order.", "Without a U, r²SCAN+rVV10 can turn an insulating oxide or halide with moments into a metal.", "r²SCAN puts the magnetic metals Cr, Fe and Co too low in energy beside many of their compounds, so this crystal's energy above the hull may be too high."], "caution": "Some of these results are doubtful; see the notes after them.", "values": {"magnetic_order": "antiferromagnetic", "kind_of_order_is_decided_in_this_method": true, "net_moment_μB_per_formula_unit": 0.0, "site_moments_μB": {"Co": [0.6, -0.6]}, "with_spin_orbit": {"sizes_of_spin_moments_μB": {"Co": 0.62}}, "without_it_on_the_same_k_points": {"sizes_of_spin_moments_μB": {"Co": 0.63}}, "list_of_orders": [{"order": "parallel spins (1.4 μB on Co)", "energy_meV_per_magnetic_atom": 0}, {"order": "spins opposed in none of the Co–Co pairs at 2.34 Å, none at 4.67 Å and all at 11.89 Å (1.4 μB on Co)", "energy_meV_per_magnetic_atom": 0.1}, {"order": "the ground state's order (spins opposed in 1/3 of the Co–Co pairs at 2.34 Å, all at 4.67 Å and all at 11.89 Å)", "energy_meV_per_magnetic_atom": 16.2}, {"order": "spins opposed in 1/3 of the Co–Co pairs at 2.34 Å, all at 4.67 Å and none at 11.89 Å (0.8 μB on Co)", "energy_meV_per_magnetic_atom": 18.1}, {"order": "spins opposed in all of the Co–Co pairs at 2.34 Å, all at 4.67 Å and all at 11.89 Å (0.2 μB on Co)", "energy_meV_per_magnetic_atom": 33}]}, "structure": {"cell": {"a": 3.994, "c": 11.929}, "sites": [["Co", "2d", "1/3", "2/3", 0.0023], ["Th", "2c", 0, 0, 0.1568], ["I", "2d", "1/3", "2/3", 0.355]], "relaxed_in": "r²SCAN+rVV10", "starting_structure": "a calculated one from the Alexandria database"}, "ground_state": {"method": "r²SCAN+rVV10", "program": "dft", "energy_above_hull_meV_per_atom": 9}, "notes_on_the_results": {"notes": ["The values with spin–orbit coupling rest on a further run, with no atom moved and the spins started along c. All the others leave it out. A first run with the coupling lost most or all of the spin moments, or their order, so the values with it are from a repeat, which used direct minimisation and ended lower in energy.", "By their coarse meshes of k-points, the list's energies can be several meV off.", "Spins are opposed in 1/3 of the Co–Co pairs at 2.31 Å. The spins form (011) layers 1.1 to 2.2 Å apart, two up and two down.", "This is the lowest state found from 15 collinear starts. The list's distances and energies, per Co, are from rougher runs with fewer k-points, on the structure relaxed from parallel spins. With the two compared states relaxed and with the full k-points, this state lies 6.3 meV per Co below parallel spins. The list leaves out further states, from +32 up.", "In its magnetic order, a distortion strains the crystal by up to 1.1% and shifts atoms by up to 0.09 Å, which is averaged out in the structure that is given."]}}